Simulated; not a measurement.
{"formula": "Tl3In2Br6", "space_group": "C2/m", "property": "electric field gradients and quadrupole couplings", "method": {"name": "r²SCAN+rVV10", "program": "dft", "known_error": "In our tests on 74 crystals, 83 quadrupole couplings of various elements lay typically 10% from the measured ones, and within 25% four times in five, though small ones can be far off."}, "notes": ["The gradients are for atoms at rest. Vzz is the tensor's principal value of largest size. A coupling is the size of eQVzz/h, for the isotope's tabulated quadrupole moment Q (Stone, IAEA, INDC(NDS)-0833, 2021). A site's number counts its element's sites in the structure's order.", "Spin–orbit coupling is left out, which can move the gradients at and beside Tl and In. In our tests it moved some heavy elements' by next to nothing, and Bi's in Bi₂Se₃ by over half.", "We haven't compared a gradient at Tl1 and Tl2 with measurement, so the known error doesn't cover it."], "caution": "Some of these results are doubtful; see the notes after them.", "structure": {"cell": {"a": 21.092, "b": 5.853, "c": 5.793, "beta": 93.54}, "sites": [["Tl", "2a", 0, 0, 0], ["Tl", "4i", 0.2111, 0, 0.8416], ["In", "4i", 0.4276, 0, 0.4813], ["Br", "4i", 0.0881, 0, 0.5126], ["Br", "4i", 0.2932, 0, 0.4071], ["Br", "4i", 0.4082, 0, 0.9663]], "relaxed_in": "r²SCAN+rVV10", "starting_structure": "a calculated one from the Alexandria database"}, "values": {"sites": {"Tl1": {"Vzz_1e21_V_per_m2": -2.09, "asymmetry": 0.91}, "Tl2": {"Vzz_1e21_V_per_m2": -6.23, "asymmetry": 0.44}, "In": {"Vzz_1e21_V_per_m2": -8.88, "asymmetry": 0.28, "isotope": "115In", "quadrupole_coupling_size_MHz": 166, "highest_NQR_line_MHz": 27.4}, "Br1": {"Vzz_1e21_V_per_m2": 16.8, "asymmetry": 0.62, "Vzz_axis": "along b (towards a neighbouring In)", "isotope": "79Br", "quadrupole_coupling_size_MHz": 125, "highest_NQR_line_MHz": 66.5}, "Br2": {"Vzz_1e21_V_per_m2": 10.3, "asymmetry": 0.19, "Vzz_axis": "towards a neighbouring In", "isotope": "79Br", "quadrupole_coupling_size_MHz": 77.2, "highest_NQR_line_MHz": 38.9}, "Br3": {"Vzz_1e21_V_per_m2": 21.0, "asymmetry": 0.36, "Vzz_axis": "along c (towards a neighbouring In)", "isotope": "79Br", "quadrupole_coupling_size_MHz": 157, "highest_NQR_line_MHz": 79.9}}}, "ground_state": {"method": "r²SCAN+rVV10", "program": "dft", "energy_above_hull_meV_per_atom": 51, "magnetic_order": "none"}, "notes_on_the_results": {"notes": ["By Löwdin's projections, Br1's p orbital along the axis of Vzz holds 1.67 electrons, and the two across it 1.83 each on average; Br2's p orbital along the axis of Vzz holds 1.71 electrons, and the two across it 1.80 each on average; Br3's p orbital along the axis of Vzz holds 1.64 electrons, and the two across it 1.86 each on average. These counts move charge from anions to cations, so they compare only between sites with like neighbours, and to about 0.03 electron. In our tests such counts followed large changes of a gradient, but not always those of about 10%.", "At Tl1, Tl2 and In, a coarser mesh of k-points may change the gradient by up to a quarter, or by 0.04 × 10²¹ V/m² where it is small.", "Where the asymmetry is near 1, Vzz's sign and axis say little.", "The remaining notes are on the crystal's structure and ground state.", "The crystal's relaxation began in space group P-1 with 11 atoms in the primitive cell, and ended within 0.03 Å of the higher symmetry of space group C2/m."]}, "run_times": {"this_property": ["r²SCAN+rVV10 single point with electric field gradients, 2 runs (11 atoms): 30 s (270 k-points) and 42 s (540 k-points) on 16 vCPUs (Intel Xeon).", "r²SCAN+rVV10 single point (11 atoms, 270 k-points): 41 s on 16 vCPUs (Intel Xeon).", "Together these used 30 vCPU-minutes."]}}